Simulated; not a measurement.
{"formula": "V2O4F", "space_group": "Cc", "property": "Bader charges", "method": {"name": "r²SCAN+U (U = 1 eV on V), with Bader's analysis of the density", "program": "our DFT code", "known_error": "In our tests on over 100 crystals, our DFT code's and VASP's mean charges of an element differed by 0.01 e in the median, and by about 0.3 e at most, in perchlorates, where our DFT code's match a calculation with all the electrons."}, "notes": ["Sites are numbered by element in the order of the structure's list, and are given only where an element's atoms differ by 0.05 e or more.", "A Bader charge is not an oxidation state: in a salt it's usually smaller, and in an alloy it also counts how the atoms share the space.", "Our own script averages the atoms' charges, and gives any maximum of the density on a bond between two like atoms of a non-metal or metalloid to those atoms.", "The remaining notes are on the crystal's structure and ground state.", "r²SCAN+U can choose the wrong magnetic order, or give one to a crystal that really has none.", "A U can give moments to a compound with one d electron that really has none, as it does the metal SrVO₃, and VO₂, whose ions really pair."], "structure": {"cell": {"a": 6.966, "b": 8.7, "c": 7.202, "beta": 114.46}, "sites": [["V", "4a", 0, 0.0245, 0], ["V", "4a", 0.004, 0.3373, 0.728], ["O", "4a", 0.0051, 0.0544, 0.2252], ["O", "4a", 0.2085, 0.4473, 0.8687], ["O", "4a", 0.3005, 0.0581, 0.0699], ["O", "4a", 0.4285, 0.2789, 0.3713], ["F", "4a", 0.0853, 0.2072, 0.5765]], "relaxed_in": "r²SCAN+U (U = 1 eV on V)", "starting_structure": "a calculated one from the Alexandria database"}, "values": {"mean_charges_e": {"V": 2.28, "O": -0.97, "F": -0.68}, "charges_of_unlike_sites_e": {"V1": 2.23, "V2": 2.33, "O1": -0.9, "O2": -1.0, "O3": -0.99, "O4": -0.98}, "mean_basin_volumes_Å3": {"V": 7.5, "O": 16.5, "F": 15.1}}, "ground_state": {"method": "r²SCAN+U", "program": "our DFT code", "energy_above_hull_meV_per_atom": 61, "magnetic_order": "antiferromagnetic"}, "notes_on_the_results": {"notes": ["The basins leave out 3% of the cell, where the density is under 0.001 electrons per bohr³."]}, "run_times": {"this_property": ["Our DFT code, r²SCAN+U single point with Bader charges (28 atoms, 120 k-points, spin-polarised): 2.5 min on 16 vCPUs (AMD EPYC)."]}}